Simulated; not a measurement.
{"formula": "NaLi2CuH4", "space_group": "I-42m", "property": "electric field gradients and quadrupole couplings", "method": {"name": "r²SCAN", "program": "dft", "known_error": "In our tests on 74 crystals, 83 quadrupole couplings of various elements lay typically 10% from the measured ones, and within 25% four times in five, though small ones can be far off."}, "notes": ["The gradients are for atoms at rest. Vzz is the tensor's principal value of largest size. A coupling is the size of eQVzz/h, for the isotope's tabulated quadrupole moment Q (Stone, IAEA, INDC(NDS)-0833, 2021).", "Our tests had no ²H.", "The remaining notes are on the crystal's structure and ground state.", "The gap in r²SCAN is typically 20 to 30% too narrow, by our tests."], "values": {"sites": {"Na": {"Vzz_1e21_V_per_m2": 0.61, "asymmetry": 0.0, "isotope": "23Na", "quadrupole_coupling_size_MHz": 1.54, "highest_NQR_line_MHz": 0.769}, "Li": {"Vzz_1e21_V_per_m2": 0.103, "asymmetry": 0.0, "isotope": "7Li", "quadrupole_coupling_size_MHz": 0.099, "highest_NQR_line_MHz": 0.05}, "Cu": {"Vzz_1e21_V_per_m2": 0.44, "asymmetry": 0.0, "Vzz_axis": "along c", "isotope": "63Cu", "quadrupole_coupling_size_MHz": 2.32, "highest_NQR_line_MHz": 1.16}, "H": {"Vzz_1e21_V_per_m2": 0.63, "asymmetry": 0.39, "isotope": "2H", "quadrupole_coupling_size_MHz": 0.044, "highest_NQR_line_MHz": 0.037}}}, "structure": {"cell": {"a": 4.785, "c": 6.928}, "sites": [["Na", "2a", 0, 0, 0], ["Li", "4d", 0, 0.5, 0.25], ["Cu", "2b", 0, 0, 0.5], ["H", "8i", 0.1953, 0.1953, 0.3656]], "relaxed_in": "r²SCAN", "starting_structure": "a calculated one from the Alexandria database"}, "ground_state": {"method": "r²SCAN", "program": "dft", "energy_above_hull_meV_per_atom": 27, "magnetic_order": "none"}, "notes_on_the_results": {"notes": ["By Löwdin's projections, Cu's d orbitals hold 9.80 electrons, and dxy + dx²−y² − (dxz + dyz)/2 − dz² is +0.01, with z along the axis of Vzz. These counts move charge from anions to cations, so they compare only between sites with like neighbours, and to about 0.03 electron. A positive imbalance makes Vzz more positive, but uneven p orbitals, which aren't counted, often outweigh it."]}, "run_times": {"this_property": ["r²SCAN single point with electric field gradients (8 atoms, 8×8×8 k-mesh): 6 s on 4 vCPUs (Intel Xeon).", "r²SCAN single point (8 atoms, 8×8×8 k-mesh): 6 s on 4 vCPUs (Intel Xeon).", "Together these used 48 vCPU-seconds."]}}